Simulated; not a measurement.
{"formula": "Y5Ni2In", "space_group": "I4/mcm", "property": "electric field gradients and quadrupole couplings", "method": {"name": "r²SCAN", "program": "our DFT code", "known_error": "In our tests on 74 crystals, 83 quadrupole couplings of various elements lay typically 10% from the measured ones, and within 25% four times in five, though small ones can be far off."}, "notes": ["The gradients are for atoms at rest. Vzz is the tensor's principal value of largest size. A coupling is the size of eQVzz/h, for the isotope's tabulated quadrupole moment Q (Stone, IAEA, INDC(NDS)-0833, 2021). A site's number counts its element's sites in the structure's order.", "Spin–orbit coupling is left out, which can move the gradients at and beside In. In our tests it moved some heavy elements' by next to nothing, and Bi's in Bi₂Se₃ by over half.", "The gradient at Ni is less sure than the known error says. In our repeats of gradients over 0.3 × 10²¹ V/m² that passed our other checks, our DFT code's and VASP's sizes differed by over a quarter at 17 of 48 sites of Ni and 12 of 44 of Ir, against 4% of all others."], "caution": "Some of these results are doubtful; see the notes after them.", "structure": {"cell": {"a": 7.713, "c": 13.381}, "sites": [["Y", "4c", 0, 0, 0], ["Y", "16l", 0.1603, 0.6603, 0.1344], ["Ni", "8h", 0.3747, 0.8747, 0], ["In", "4a", 0, 0, 0.25]], "relaxed_in": "r²SCAN", "starting_structure": "a calculated one from the Alexandria database"}, "values": {"sites": {"Y1": {"Vzz_1e21_V_per_m2": -0.23, "asymmetry": 0.0}, "Y2": {"Vzz_1e21_V_per_m2": -0.8, "asymmetry": 0.3}, "Ni": {"Vzz_1e21_V_per_m2": -4.0, "asymmetry": 0.05, "isotope": "61Ni", "quadrupole_coupling_size_MHz": 15.7, "highest_NQR_line_MHz": 7.83}, "In": {"Vzz_1e21_V_per_m2": -6.71, "asymmetry": 0.0, "Vzz_axis": "along c (towards a neighbouring Y)", "isotope": "115In", "quadrupole_coupling_size_MHz": 125, "highest_NQR_line_MHz": 20.9}}}, "ground_state": {"method": "r²SCAN", "program": "our DFT code", "energy_above_hull_meV_per_atom": 31, "magnetic_order": "none"}, "notes_on_the_results": {"notes": ["By Löwdin's projections, In's p orbital along the axis of Vzz holds 1.00 electrons, and the two across it 0.95 each on average. These counts move charge from anions to cations, so they compare only between sites with like neighbours, and to about 0.03 electron. In our tests an imbalance of under 0.2 electron followed the gradient poorly.", "At Y1, Y2 and Ni, a coarser mesh of k-points may change the gradient by up to a quarter, or by 0.04 × 10²¹ V/m² where it is small.", "The remaining notes are on the crystal's structure and ground state.", "No moments are counted, by the atomic spheres and the net moment, but the run that gives the ground state's energy is spin-polarised, which the real crystal may not be. Its spin density's absolute value adds up to 0.12 μB per atom. Other results here may be for a state without spin."]}, "run_times": {"this_property": ["Our DFT code, r²SCAN single point with electric field gradients (16 atoms, 600 k-points): 20 s on 16 vCPUs (AMD EPYC).", "Our DFT code, r²SCAN single point with electric field gradients (16 atoms, 245 k-points): 29 s on 4 vCPUs (AMD EPYC).", "Our DFT code, r²SCAN single point, 2 runs (16 atoms, 245 k-points, spin-polarised): 70 to 73 s each on 16 vCPUs (AMD EPYC).", "Together these used 45 vCPU-minutes."]}}